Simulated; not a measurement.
{"property": "XPS core-level shifts at a defect", "host": "zinc-blende InP", "formula": "InP", "space_group": "F-43m", "defect": "a vacancy of P next to an interstitial H", "symbol": "v_P–H_i(0)", "charge": 0, "series": ["Core-level shifts of the host's atoms around an interstitial guest next to a vacancy of P in zinc-blende InP"], "method": "Every value is calculated by DFT, and not measured, in the plane-wave PAW program VASP 6.6.1. The cell has 216 sites, on a lattice from r²SCAN in our DFT code, with one mean-value k-point, a cutoff of 320 eV and the PAW files H, In and P_GW. The In that gets a hole has In_d instead, whose d shell is in the valence, both with the hole and without, but not in the relaxation or the table of atoms. The start is the lowest state of this charge in an earlier search of many sites, shapes and spins, in r²SCAN and HSE06. Its relaxation is in the meta-GGA r²SCAN, as a closed shell. That state's bonds, charges and core levels are used to choose at most three atoms, within 5.5 Å of the defect. On that structure, r²SCAN, the screened hybrid HSE06 and the GGA PBEsol give each one's binding energy as the difference of two total energies (ΔSCF), without and with a whole core hole. Its electron leaves the cell, the valence electrons relax, and the atoms and the other core electrons are held. The hole has no spin, and there is no spin–orbit coupling. Such an energy holds a constant of the PAW file, so only its shift is given, from a reference in the same supercell. Our own code aligns each cell with the perfect one by its far atoms' core levels, and takes out the potential of a charged defect's images, as Kumagai and Oba's point charges (Phys. Rev. B 89, 195205) in the crystal's calculated static permittivity. Bader charges are from critic2, with the smooth valence density summed in the whole density's basins, so they can differ from all-electron ones. The warm-ups start from neutral atoms' density, which in a charged cell draws a harmless warning from VASP's mixer (BRMIX).", "definitions": "A positive shift is to a higher binding energy. It's that between two peaks of one sample, with one Fermi level, in the limit of few defects. A defect that moves the Fermi level also moves all the peaks together, which isn't counted. A charged defect's own potential is counted, with no screening by free carriers or by a nearby defect of the other sign. The initial-state part is from the Kohn–Sham core level in the ground state, and the screening part is the rest, which is negative where the electrons screen the hole better than at the reference. The final state is the one that an SCF with a closed shell reached, and there are no satellites, widths or intensities. Few atoms lie beside a dilute defect, so a shift doesn't show that its peak could be seen. A small v is a vacancy.", "lab_check": "This method missed its lab check, whose mark was a mean miss of 25%. On 36 shifts of a host's atom with one or two known bonds changed, r²SCAN's mean miss was 0.63 eV, or 56% of the measured shifts' mean size (59% in HSE06 and 52% in PBEsol). Of the 34 that were measured at 0.3 eV or more, it gave 33 the right sign and 1 almost no shift, but it gave the smaller shift of Si–H in silicon the wrong sign. All are lines of O, C, Si, Ge or As, so no metal's line was checked, and none was measured at a lone defect in a bulk crystal. They are of the same bond at a surface, at an interface or in a film, where its strain, screening and charge differ. Our shift was too large in 13 of the 14 where our defect was charged (mostly O–H), and too small in 15 of the 22 where it was neutral. On 6 shifts between two forms of a guest, mostly in heavily doped or implanted samples, r²SCAN's mean miss was 2.55 eV (89%), with every sign right. Most of that miss is from two shifts in SiO₂ between forms of opposite charge, which it made about 2.5 times too large.", "known_error": "In our tests in r²SCAN, a cell about twice as large moved 35 shifts at 16 charged defects by a mean 0.02 eV (1.5% of their mean size) and at most 0.08, and 12 shifts at 6 neutral ones by a mean 0.04 eV (6%) and at most 0.15, at a deep defect in silicon. A cutoff of 600 eV with harder PAW files for the light elements moved 20 shifts by a mean 0.01 eV (0.7%). Like atoms' core levels in the perfect cells differ by up to 0.04 eV, and mostly by under 0.01, so a shift of under 0.1 eV means little. Searching 61 defects again, with three times the random moves, found a lower state at 7 of their 183 stable charges (4%).", "notes": ["Any electrons in the empty site are counted in its neighbours' Bader charges, and can be shared out unevenly among like atoms, so only their sum is reliable.", "H has no core level.", "With one k-point, atoms that should be alike beside a deep defect in silicon can differ in their places and shifts, and the most shifted of them is the one given. This host's narrow gap probably gives it the same error.", "In our tests on a few gas molecules, the frozen core of this PAW file for P made P 2p shifts about 8% larger than all-electron ΔSCF's in PySCF."], "lines": [{"line": "In 3d", "atom": "In4", "which": "the In whose bonds the defect changes most, or one of several such, which is on or near a site of its own, 2.2 Å from the nearest part of the defect", "neighbours_in_r²SCAN": "3 P at 2.59 to 2.72 Å and 1 In at 3.07 Å", "Bader_charge_in_r²SCAN_e": 0.58, "against": "the line of In in the perfect crystal", "shift_eV": {"r²SCAN": -0.19, "HSE06": -0.15, "PBEsol": -0.19}, "agreement_between_methods": "The three methods agree on the sign. They span 0.04 eV, or 23% of their mean size.", "parts_in_r²SCAN_eV": {"initial_state": -0.03, "screening": -0.16}, "alignment_and_images_included_in_r²SCAN_eV": -0.04, "reference_sites_in_r²SCAN": [{"neighbours": "4 P at 2.56 Å", "Bader_charge_e": 0.82}]}, {"line": "P 2p", "atom": "P14", "which": "of the P at and around the defect, the one with the largest initial-state shift, which is on or near a site of its own, 4.0 Å from the nearest part of the defect", "neighbours_in_r²SCAN": "4 In at 2.57 to 2.60 Å", "Bader_charge_in_r²SCAN_e": -0.82, "against": "the line of P in the perfect crystal", "shift_eV": {"r²SCAN": 0.12, "HSE06": 0.13, "PBEsol": 0.11}, "agreement_between_methods": "The three methods agree on the sign. They span 0.02 eV, or 17% of their mean size.", "parts_in_r²SCAN_eV": {"initial_state": 0.18, "screening": -0.06}, "alignment_and_images_included_in_r²SCAN_eV": -0.04, "reference_sites_in_r²SCAN": [{"neighbours": "4 In at 2.56 Å", "Bader_charge_e": -0.82}]}, {"line": "In 3d", "atom": "In3", "which": "of the In at and around the defect, the one with the largest initial-state shift, which is on or near a site of its own, 2.0 Å from the nearest part of the defect", "neighbours_in_r²SCAN": "1 H at 2.01 Å and 3 P at 2.53 to 2.60 Å", "Bader_charge_in_r²SCAN_e": 0.83, "against": "the line of In in the perfect crystal", "shift_eV": {"r²SCAN": 0.31, "HSE06": 0.35, "PBEsol": 0.24}, "agreement_between_methods": "The three methods agree on the sign. They span 0.11 eV, or 37% of their mean size.", "parts_in_r²SCAN_eV": {"initial_state": 0.34, "screening": -0.03}, "alignment_and_images_included_in_r²SCAN_eV": -0.04, "reference_sites_in_r²SCAN": [{"neighbours": "4 P at 2.56 Å", "Bader_charge_e": 0.82}]}], "structure_in_r²SCAN": {"shape": "One H lies between the sites, with 2 In at 1.98 to 2.01 Å. A 4-fold site of P is empty, 1.36 Å from the H. Of the host's other atoms, these have drawn together: In–In from 4.18 to 3.07 Å.", "largest_force_eV_per_Å": 0.03, "triplet_above_the_closed_shell_at_this_structure_and_k_point_eV": 1.34, "primitive_cell_Å": ["2.9534 -2.9534 0.0000", "-2.9534 0.0000 -2.9533", "2.9534 2.9534 0.0000"], "supercell_matrix": [[-3, -6, -3], [-3, 0, 3], [-3, 0, -3]], "nearest_image_Å": 17.7}, "run_times": ["r²SCAN relaxation in VASP, with core levels and a triplet's single point (216 atoms): 1,498 s on 16 vCPUs (Intel Xeon).", "r²SCAN relaxation of the perfect cell in VASP, with core levels (216 atoms): 286 s on 16 vCPUs (Intel Xeon).", "r²SCAN single point in VASP, and its Bader charges in critic2, 2 runs (216 atoms): 357 to 446 s each on 16 vCPUs (AMD EPYC).", "r²SCAN single points without a core hole and with each, in VASP, from a semilocal warm-up, 5 runs (216 atoms): 526 to 1,889 s each on 16 vCPUs (AMD EPYC).", "HSE06 single point without a core hole, in VASP, from a semilocal warm-up, 5 runs (216 atoms): 2,159 to 2,700 s each on 16 vCPUs (AMD EPYC).", "HSE06 single point with a core hole, in VASP, from a semilocal warm-up, 5 runs (216 atoms): 2,287 to 2,738 s each on 16 vCPUs (AMD EPYC, Intel Xeon).", "PBEsol single points without a core hole and with each, in VASP, from a semilocal warm-up, 5 runs (216 atoms): 291 to 1,018 s each on 16 vCPUs (AMD EPYC, Intel Xeon).", "PBEsol single point without a core hole, in VASP, from a semilocal warm-up (216 atoms): 126 s on 16 vCPUs (Intel Xeon)."]}